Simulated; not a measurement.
{"material": "amorphous Ta₇₃Al₂₇ oxide", "nominal_atomic_percent": {"Al": 8.36, "O": 69.04, "Ta": 22.6}, "how_its_cells_were_made": "The learned potential PET-MAD-S 1.6 cooled 6 melts of about 98 atoms (starting temperature 4200 to 4400 K) at 93 to 97 K/ps, with its pressure corrected to DFT's, to 45% of their starting temperature, and then to 300 K in a few ps. VASP, in r²SCAN+rVV10 without spin, then relaxed each glass's atoms and volume at 0 K. Springs kept the hot anions from pairing. So fast a quench leaves more disorder than a real glass has, and the composition may really crystallise or unmix.", "cell": "Number 6 of 6. One cell's values scatter about the glass's.", "atoms_in_the_cell": {"Al": 8, "O": 67, "Ta": 22}, "structure": {"method": "A learned potential's quench, last relaxed in r²SCAN+rVV10 by our DFT code.", "cubic_cell_side_angstrom": 10.81, "positions_angstrom": {"Al": [[4.2, 7.01, 5.54], [9.26, 6.75, 0.08], [0.8, 1.93, 10.34], [9.42, 7.49, 7.92], [10.73, 4.7, 3.45], [9.83, 9.81, 9.98], [5.85, 5.61, 10.16], [7.3, 10.76, 3.75]], "O": [[5.65, 0.34, 4.33], [3.23, 3.29, 7.85], [5.02, 1.64, 9.53], [2.47, 7.34, 5.65], [5.38, 8.28, 1.5], [8.59, 3.29, 5.07], [9.48, 7.97, 9.61], [6.33, 2.7, 1.32], [9.52, 5.76, 7.94], [6.56, 9.8, 10.45], [6.15, 3.67, 6.78], [0.31, 0.18, 2.46], [4.25, 5.65, 9.52], [3.05, 10.17, 5.23], [4.55, 0.14, 1.0], [0.39, 9.86, 8.86], [2.69, 3.44, 4.74], [0.26, 2.95, 3.62], [9.3, 7.62, 4.69], [8.01, 7.33, 1.14], [0.27, 3.27, 9.36], [7.51, 1.63, 9.97], [9.37, 0.77, 6.49], [3.97, 5.39, 6.49], [6.01, 5.36, 1.1], [0.08, 3.09, 6.37], [3.69, 3.85, 2.16], [9.31, 4.91, 2.53], [7.06, 6.14, 5.45], [8.67, 5.07, 10.79], [6.56, 7.11, 9.55], [6.47, 4.17, 9.47], [5.93, 9.86, 7.47], [10.37, 0.73, 10.72], [8.03, 8.28, 7.05], [4.48, 7.51, 7.61], [7.66, 9.99, 5.35], [2.05, 9.66, 0.2], [0.03, 6.92, 0.84], [9.11, 9.71, 0.86], [6.88, 1.28, 7.26], [4.29, 1.52, 6.45], [5.27, 3.68, 4.48], [2.98, 7.25, 1.14], [4.13, 8.9, 9.9], [8.89, 0.88, 3.69], [4.56, 6.23, 3.87], [0.78, 0.71, 5.09], [7.29, 0.23, 1.87], [9.02, 2.49, 1.4], [8.6, 10.31, 8.86], [7.0, 4.52, 3.2], [1.4, 5.26, 7.47], [0.73, 8.8, 4.07], [0.2, 5.65, 4.84], [1.34, 4.93, 2.39], [2.13, 7.72, 8.69], [10.76, 8.0, 6.92], [5.28, 8.47, 5.3], [1.85, 5.41, 9.97], [3.02, 9.4, 2.83], [1.47, 2.52, 1.02], [8.8, 3.29, 7.98], [7.32, 8.96, 3.28], [2.11, 1.12, 9.44], [2.69, 1.22, 3.16], [3.36, 10.43, 7.84]], "Ta": [[3.98, 3.49, 6.0], [7.92, 10.56, 7.21], [7.64, 8.0, 5.09], [2.96, 6.07, 8.27], [3.71, 9.19, 1.16], [5.57, 8.51, 8.82], [10.11, 1.85, 5.16], [4.77, 10.33, 5.74], [7.16, 2.79, 8.48], [1.63, 6.06, 0.84], [9.48, 0.63, 1.69], [2.15, 9.56, 9.13], [10.64, 4.23, 7.86], [7.05, 4.27, 5.21], [5.11, 4.89, 2.76], [0.63, 7.4, 5.33], [3.6, 1.51, 8.36], [7.15, 8.91, 1.28], [6.12, 1.1, 0.39], [2.09, 2.89, 2.72], [1.67, 10.43, 3.78], [8.03, 4.11, 1.45]]}}, "density": {"method": "The volume that VASP's r²SCAN+rVV10 gave after the learned potential's quench.", "known_error": "It was 4% from the measured density (root mean square) in 45 oxide glasses and dense films.", "g_per_cm3": 6.93}, "thermal_conductivity": {"method": "Calculated by the harmonic theory of Allen and Feldman, in r²SCAN+rVV10 without spin, by our plane-wave PAW DFT code. That relaxed the cell's atoms again at its volume, to 0.003 eV/Å, and found its force constants by perturbation theory, at 500 eV and Γ. They were interpolated to 4×4×4 wavevectors, with the long-ranged forces of the Born charges. A mode's diffusivity sums its couplings to the others by the heat flux, and we gave that sum's delta function a Gaussian's standard deviation of 1.2 meV, which is four spacings of the lower half of the modes. The modes have Bose–Einstein statistics, and the structure is frozen at every temperature. Anharmonicity, the long free paths of sound waves, any electrons' heat and a film's interfaces are left out.", "known_error": "It usually reads low, and it failed its check on films. For about 55 bulk oxide glasses at room temperature, it gave a median 0.8 of the measured value, and 0.65 to 1.1 for eight in ten. About a quarter of those were measured as diffusivities, which we multiplied by our own heat capacities. For 19 oxide and nitride films the median was 0.8 too, but that range was 0.5 to 1.6, and it predicted the changes between one laboratory's films no better than assuming none. In–Zn and In–Ga–Zn oxides read 0.45 to 0.75, and no oxide of Hf or Zr could be checked. Other temperatures are nearly unchecked, and the cold values can be much lower still, as Si₃N₄'s was at 100 K.", "at_300_k_w_per_m_k": 0.751, "along_x_y_and_z_at_300_k_w_per_m_k": [0.764, 0.782, 0.708], "by_temperature_w_per_m_k": {"100 K": 0.391, "150 K": 0.528, "200 K": 0.626, "250 K": 0.697, "300 K": 0.751, "400 K": 0.824, "500 K": 0.867, "600 K": 0.894}}, "dielectric_response": {"method": "Perturbation theory in r²SCAN+rVV10 by our DFT code, on a shifted 2×2×2 mesh, with the ions' part from the harmonic modes at Γ. One soft mode can dominate that part in a cell.", "known_error": "These weren't themselves checked against measurements. In 356 oxide cells both constants were a median 2% above those of a method in VASP, whose static constant erred by about 25% against measured oxides. That one was 1.6 to 1.8 times too high for five of nine films with much La or Zr, and only 0.4 to 0.6 of the four highest measured constants, those of Nb₂O₅, SrTa₂O₆, LaLuO₃ and a bismuth borate.", "electronic_dielectric_constant": 3.97, "static_dielectric_constant": 17.0, "mean_born_charges_e": {"Al": 3.38, "O": -2.31, "Ta": 5.82}}, "run_times": ["r²SCAN+rVV10 relaxation, perturbation theory with a field and Allen–Feldman sums in our DFT code (97 atoms): 531 s on 16 vCPUs (AMD EPYC)."]}